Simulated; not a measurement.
{"material": "amorphous Sc₀.₉Ta₀.₁O₁.₆ on InGaAs₂", "family": "amorphous insulators on silicon, germanium and other cubic channels", "design": {"channel": "InGaAs2", "host": "Sc", "guest": "Ta", "share": 0.1, "nitrogen": 0}, "what": "one periodic stack of amorphous Sc₀.₉Ta₀.₁O₁.₆ and InGaAs₂(001), with two interfaces", "formula": "Ga24In24Sc50Ta6As40O102", "method": "A stack is periodic, with two abrupt interfaces on InGaAs₂(001), and has no native oxide, interlayer, hydrogen or fixed charge. Both of the channel's faces end in Ga and In. The insulator has just enough extra anions to take the electrons of the faces' cut bonds. The channel is an unstrained, ordered cell of eight atoms, and not a random alloy. The insulator was melted and quenched between the faces by the learned potential PET-MAD, with every mass set to 25 u, under restraints that keep the channel whole, its back bonds free of anions, the anions apart and the film unpolarised. Then r²SCAN relaxed it for up to about eight steps at one k-point, with the channel's inner planes held, and lined up the two sides by the potentials at their atoms. The insulator's edges are medians over 6 cells of the glass alone, which PET-MAD quenched and r²SCAN relaxed. They are from PBE0 with 1/ε∞ of exact exchange, in one snapshot of PET-MAD's zero-point and 300 K vibrations. The channel's edges are HSE06's at r²SCAN's lattice, with the valence edge raised as spin–orbit coupling raises r²SCAN's. The code is our DFT code, but for the channel's lattice and spin–orbit shift and the glass's ε∞, which are VASP's.", "check_against_measurements": {"summary": "This method failed its check, against internal photoemission from one group on 12 channels and photoemission from seven groups on silicon. Between channels, a change in the insulator's conduction edge over the channel's valence edge was 0.68 eV off (root mean square), where 0.5 was allowed and predicting no change gives 0.70. A change of insulator was 0.69 eV off for electrons, against 0.64, and 0.87 for holes, against 0.92. Without silica, both were about twice as far off as predicting no change. Against internal photoemission, the conduction edges of insulators other than silica lay 0.5 eV too low on silicon, on average, and 0.5 eV too high on germanium. Barriers for holes were 0.7 eV too high on average, and Al₂O₃'s and HfO₂'s on silicon 0.9 to 2.3 eV too high. Nine of the alloy channels weren't compared, SiGe among them. The channel's gap, which the barrier for electrons subtracts, is unchecked, as are the density, the permittivity and the bonds.", "properties": {}}, "caveats": ["The potential feels no long-range field, and it sets where the ions near the interface end up, and so the interface's dipole. Melting eight pairs again in r²SCAN moved their mean barriers by up to 0.7 eV, and the standard errors leave that out.", "A stack has a gap if r²SCAN gives it over 0.3 eV at its one k-point. The others are averaged in, and the mean is unsound if they are the majority.", "By our own rule, a cell is partly crystallised if its cations' strongest Bragg peak is over half a perfect crystal's. Glassy ones have 0.15 to 0.4 of it, and some lie between.", "The hybrid's gaps of these glasses can miss those of real films by about 2 eV either way. Silica's is 9.9 eV against a measured 8.9 (Afanas'ev and Stesmans, 2000)."], "this_stack": {"electron_barrier_ev": 2.768, "hole_barrier_ev": 2.464, "r2scan_gap_at_one_k_point_ev": 1.523}, "mean_of_all_stacks": {"electron_barrier_ev": 2.668, "hole_barrier_ev": 2.565, "percent_with_a_gap": 100.0}, "partly_crystallised": false, "strongest_bragg_peak_of_the_cations": 0.18, "mean_atom_of_the_channel_faces": {"bonds_to_insulator_anions": 2.125, "bonds_to_insulator_cations": 0.312, "bonds_along_the_face": 0.0, "share_with_under_four_bonds": 0.0}, "largest_force_left_ev_angstrom": 0.624, "quench_ps": 13.8, "structure_from_learned_potential": {"lattice_angstrom": [[11.782, 0.0, 0.0], [0.0, 11.782, 0.0], [0.0, 0.0, 33.232]], "sites_fractional": [["Ga", 0.0045, 0.004, 0.4459], ["In", 0.2262, 0.2118, 0.4413], ["Ga", 0.9718, 0.4661, 0.4442], ["In", 0.2982, 0.7866, 0.45], ["Ga", 0.5133, 0.0056, 0.4308], ["In", 0.7346, 0.2536, 0.4373], ["Ga", 0.5372, 0.5333, 0.4459], ["In", 0.7752, 0.7717, 0.4466], ["As", 0.1156, 0.3695, 0.402], ["As", 0.381, 0.1251, 0.3942], ["As", 0.1248, 0.8716, 0.4054], ["As", 0.3916, 0.6318, 0.4036], ["As", 0.605, 0.3849, 0.3974], ["As", 0.888, 0.1275, 0.4002], ["As", 0.6308, 0.87, 0.3958], ["As", 0.8952, 0.6281, 0.4031], ["Ga", 0.9992, 0.2499, 0.3548], ["In", 0.2444, 0.9937, 0.3539], ["Ga", 0.0078, 0.7493, 0.3569], ["In", 0.2527, 0.5023, 0.3575], ["Ga", 0.4974, 0.2539, 0.3533], ["In", 0.7571, 0.0054, 0.354], ["Ga", 0.504, 0.7494, 0.3546], ["In", 0.7539, 0.507, 0.3564], ["As", 0.1151, 0.125, 0.3102], ["As", 0.385, 0.375, 0.3102], ["As", 0.1151, 0.625, 0.3102], ["As", 0.385, 0.875, 0.3102], ["As", 0.6151, 0.125, 0.3102], ["As", 0.885, 0.375, 0.3102], ["As", 0.6151, 0.625, 0.3102], ["As", 0.885, 0.875, 0.3102], ["Ga", 0.0, 0.0, 0.2659], ["In", 0.25, 0.25, 0.2659], ["Ga", 0.0, 0.5, 0.2659], ["In", 0.25, 0.75, 0.2659], ["Ga", 0.5, 0.0, 0.2659], ["In", 0.75, 0.25, 0.2659], ["Ga", 0.5, 0.5, 0.2659], ["In", 0.75, 0.75, 0.2659], ["As", 0.1151, 0.375, 0.2216], ["As", 0.385, 0.125, 0.2216], ["As", 0.1151, 0.875, 0.2216], ["As", 0.385, 0.625, 0.2216], ["As", 0.6151, 0.375, 0.2216], ["As", 0.885, 0.125, 0.2216], ["As", 0.6151, 0.875, 0.2216], ["As", 0.885, 0.625, 0.2216], ["Ga", 0.0, 0.25, 0.1773], ["In", 0.25, 0.0, 0.1773], ["Ga", 0.0, 0.75, 0.1773], ["In", 0.25, 0.5, 0.1773], ["Ga", 0.5, 0.25, 0.1773], ["In", 0.75, 0.0, 0.1773], ["Ga", 0.5, 0.75, 0.1773], ["In", 0.75, 0.5, 0.1773], ["As", 0.1151, 0.125, 0.1329], ["As", 0.385, 0.375, 0.1329], ["As", 0.1151, 0.625, 0.1329], ["As", 0.385, 0.875, 0.1329], ["As", 0.6151, 0.125, 0.1329], ["As", 0.885, 0.375, 0.1329], ["As", 0.6151, 0.625, 0.1329], ["As", 0.885, 0.875, 0.1329], ["Ga", 0.9946, 0.0058, 0.0897], ["In", 0.2426, 0.2586, 0.0869], ["Ga", 0.0028, 0.5016, 0.09], ["In", 0.2515, 0.7481, 0.088], ["Ga", 0.5035, 0.996, 0.0879], ["In", 0.7477, 0.2497, 0.0884], ["Ga", 0.4993, 0.5008, 0.0883], ["In", 0.7431, 0.7553, 0.0868], ["As", 0.1159, 0.3951, 0.041], ["As", 0.3789, 0.1196, 0.0479], ["As", 0.1026, 0.8738, 0.0477], ["As", 0.3942, 0.6305, 0.0419], ["As", 0.604, 0.3682, 0.0444], ["As", 0.8885, 0.1325, 0.0433], ["As", 0.6184, 0.8785, 0.0367], ["As", 0.8761, 0.6144, 0.0462], ["Ga", 0.9838, 0.2786, 0.9995], ["In", 0.257, 0.9786, 0.0076], ["Ga", 0.0016, 0.7321, 0.0072], ["In", 0.2467, 0.5331, 0.9951], ["Ga", 0.5015, 0.2247, 0.002], ["In", 0.7465, 0.0271, 0.9962], ["Ga", 0.4808, 0.7689, 0.9924], ["In", 0.7632, 0.4659, 0.0037], ["O", 0.0811, 0.6324, 0.8159], ["O", 0.7891, 0.7539, 0.7117], ["Ta", 0.3126, 0.1983, 0.8469], ["Sc", 0.7864, 0.3731, 0.913], ["O", 0.4051, 0.9043, 0.7813], ["O", 0.6101, 0.3535, 0.8267], ["O", 0.7435, 0.2967, 0.7411], ["O", 0.9869, 0.9119, 0.6675], ["Sc", 0.8385, 0.3867, 0.5201], ["O", 0.967, 0.3699, 0.5692], ["O", 0.5661, 0.9957, 0.5372], ["O", 0.7512, 0.3106, 0.6555], ["O", 0.2597, 0.0304, 0.7197], ["O", 0.2021, 0.0313, 0.6437], ["Sc", 0.0074, 0.5259, 0.7725], ["O", 0.3751, 0.5641, 0.6875], ["Sc", 0.7111, 0.6644, 0.6664], ["Sc", 0.8394, 0.4028, 0.614], ["O", 0.8152, 0.002, 0.9379], ["Sc", 0.5479, 0.1473, 0.9237], ["O", 0.6239, 0.1424, 0.9802], ["O", 0.0681, 0.66, 0.7387], ["Sc", 0.8664, 0.8612, 0.9091], ["Sc", 0.1578, 0.5232, 0.8477], ["Sc", 0.5141, 0.5256, 0.7178], ["O", 0.3442, 0.6479, 0.6019], ["Ta", 0.3911, 0.65, 0.9008], ["O", 0.7328, 0.5091, 0.5415], ["Sc", 0.3831, 0.5964, 0.5374], ["O", 0.3008, 0.2257, 0.497], ["O", 0.1181, 0.0099, 0.5677], ["O", 0.6553, 0.6293, 0.4584], ["O", 0.8188, 0.0287, 0.7402], ["O", 0.2822, 0.1504, 0.7933], ["Sc", 0.1577, 0.1531, 0.925], ["Sc", 0.1419, 0.0719, 0.7606], ["O", 0.1705, 0.8769, 0.8186], ["Sc", 0.5919, 0.2426, 0.6571], ["O", 0.1082, 0.5957, 0.5772], ["O", 0.0327, 0.0939, 0.8108], ["Sc", 0.4181, 0.0548, 0.7499], ["O", 0.8438, 0.5556, 0.7812], ["Sc", 0.8247, 0.1121, 0.8892], ["O", 0.2118, 0.0061, 0.9487], ["O", 0.4928, 0.9821, 0.9245], ["O", 0.4238, 0.9164, 0.4657], ["O", 0.0223, 0.1141, 0.8925], ["O", 0.676, 0.3094, 0.4981], ["O", 0.3618, 0.8597, 0.9788], ["Ta", 0.0888, 0.3462, 0.6993], ["O", 0.5, 0.2313, 0.5486], ["Sc", 0.0647, 0.2619, 0.6095], ["O", 0.2653, 0.4747, 0.5263], ["O", 0.7182, 0.7801, 0.8985], ["O", 0.3266, 0.7443, 0.5108], ["Sc", 0.0654, 0.7789, 0.7824], ["O", 0.7705, 0.1412, 0.8065], ["O", 0.5141, 0.5604, 0.88], ["O", 0.7405, 0.7862, 0.5091], ["O", 0.1864, 0.2678, 0.5638], ["Sc", 0.2281, 0.6233, 0.7162], ["Ta", 0.7052, 0.1476, 0.7482], ["O", 0.4378, 0.9179, 0.6118], ["O", 0.435, 0.1538, 0.638], ["Sc", 0.4414, 0.5008, 0.635], ["Sc", 0.9972, 0.9763, 0.6111], ["Ta", 0.0982, 0.7164, 0.9239], ["O", 0.7009, 0.5039, 0.9483], ["O", 0.8612, 0.3643, 0.4601], ["Sc", 0.0993, 0.4592, 0.5417], ["Sc", 0.2967, 0.1555, 0.6735], ["O", 0.1888, 0.2689, 0.876], ["O", 0.5224, 0.3926, 0.6704], ["O", 0.0982, 0.2238, 0.9709], ["Sc", 0.7892, 0.1313, 0.5885], ["O", 0.635, 0.8242, 0.6441], ["Sc", 0.4154, 0.7988, 0.7306], ["Sc", 0.619, 0.1458, 0.5107], ["O", 0.8859, 0.9681, 0.8593], ["O", 0.4282, 0.8111, 0.8717], ["O", 0.3042, 0.7029, 0.7666], ["Sc", 0.8067, 0.9377, 0.525], ["Sc", 0.1956, 0.1101, 0.5279], ["Sc", 0.3227, 0.3336, 0.7607], ["O", 0.6897, 0.2342, 0.9006], ["O", 0.7663, 0.5076, 0.8749], ["O", 0.5138, 0.7094, 0.9405], ["O", 0.4761, 0.9491, 0.7065], ["O", 0.2494, 0.7645, 0.9135], ["O", 0.1883, 0.2839, 0.656], ["Sc", 0.4896, 0.4717, 0.8222], ["O", 0.4419, 0.4493, 0.7638], ["Sc", 0.899, 0.8821, 0.7183], ["Sc", 0.5103, 0.7564, 0.6108], ["O", 0.5094, 0.5178, 0.5028], ["Sc", 0.569, 0.9746, 0.6585], ["O", 0.0657, 0.4027, 0.8172], ["O", 0.5505, 0.6957, 0.7328], ["Sc", 0.8046, 0.4179, 0.6992], ["Sc", 0.714, 0.6593, 0.7572], ["Sc", 0.744, 0.4641, 0.8185], ["Sc", 0.6615, 0.6135, 0.9071], ["Sc", 0.8802, 0.0053, 0.8002], ["O", 0.6917, 0.5392, 0.7145], ["Sc", 0.339, 0.3274, 0.5424], ["O", 0.2699, 0.78, 0.6909], ["O", 0.6555, 0.0365, 0.8701], ["O", 0.9947, 0.4901, 0.4988], ["O", 0.07, 0.9255, 0.7408], ["O", 0.7416, 0.3066, 0.5743], ["Sc", 0.5846, 0.892, 0.8871], ["Sc", 0.16, 0.9091, 0.6867], ["Sc", 0.4822, 0.0847, 0.583], ["O", 0.3194, 0.555, 0.9375], ["Sc", 0.0832, 0.979, 0.859], ["O", 0.4495, 0.4432, 0.5758], ["Sc", 0.4437, 0.8838, 0.5238], ["O", 0.9616, 0.4177, 0.7261], ["Ta", 0.1877, 0.6625, 0.6179], ["O", 0.4605, 0.1766, 0.8655], ["O", 0.1496, 0.5759, 0.6611], ["O", 0.6151, 0.1068, 0.4538], ["Sc", 0.3213, 0.795, 0.8164], ["O", 0.1943, 0.4331, 0.7319], ["O", 0.3442, 0.3503, 0.8245], ["O", 0.1491, 0.8179, 0.6179], ["O", 0.9, 0.9217, 0.4745], ["O", 0.1265, 0.663, 0.9801], ["O", 0.5234, 0.7275, 0.5509], ["O", 0.3366, 0.0155, 0.5484], ["O", 0.2535, 0.0541, 0.8733], ["O", 0.9535, 0.767, 0.9546], ["O", 0.9048, 0.8428, 0.7822], ["O", 0.4344, 0.2378, 0.953], ["O", 0.5657, 0.6119, 0.6363], ["Sc", 0.3354, 0.9227, 0.9193], ["O", 0.5643, 0.1311, 0.7781], ["O", 0.3131, 0.613, 0.8508], ["O", 0.8123, 0.5377, 0.648], ["Sc", 0.5997, 0.3868, 0.5455], ["O", 0.9829, 0.357, 0.6523], ["O", 0.7751, 0.1058, 0.5288], ["Sc", 0.0294, 0.2538, 0.8462], ["O", 0.3789, 0.2188, 0.723], ["O", 0.8877, 0.2846, 0.8735], ["Sc", 0.2556, 0.9445, 0.5977], ["O", 0.0938, 0.2116, 0.7278], ["O", 0.1155, 0.0903, 0.4735], ["O", 0.6372, 0.0975, 0.6154], ["O", 0.0368, 0.8324, 0.8897], ["Sc", 0.6194, 0.1839, 0.836], ["O", 0.8548, 0.9551, 0.5813], ["O", 0.0819, 0.5806, 0.8989], ["O", 0.6317, 0.1174, 0.6976], ["O", 0.8688, 0.3505, 0.9705], ["O", 0.949, 0.1413, 0.6129], ["Sc", 0.6518, 0.6443, 0.5182], ["O", 0.624, 0.5718, 0.803]]}, "structure_after_r2scan": {"lattice_angstrom": [[11.782, 0.0, 0.0], [0.0, 11.782, 0.0], [0.0, 0.0, 33.232]], "sites_fractional": [["Ga", 0.0056, 0.0069, 0.4444], ["In", 0.2242, 0.2189, 0.4407], ["Ga", 0.967, 0.4705, 0.4469], ["In", 0.2976, 0.7881, 0.4497], ["Ga", 0.5113, 0.0087, 0.4303], ["In", 0.7366, 0.2559, 0.4397], ["Ga", 0.5333, 0.5328, 0.4464], ["In", 0.7707, 0.7716, 0.4447], ["As", 0.111, 0.3748, 0.4024], ["As", 0.3793, 0.1302, 0.3944], ["As", 0.1243, 0.8706, 0.4048], ["As", 0.3909, 0.6332, 0.4031], ["As", 0.6051, 0.3838, 0.3984], ["As", 0.8872, 0.1312, 0.4001], ["As", 0.6278, 0.8722, 0.395], ["As", 0.8934, 0.6281, 0.4028], ["Ga", 0.9996, 0.2515, 0.355], ["In", 0.2457, 0.995, 0.3544], ["Ga", 0.0071, 0.7494, 0.3567], ["In", 0.2522, 0.5029, 0.358], ["Ga", 0.4992, 0.2545, 0.3534], ["In", 0.7577, 0.0067, 0.3542], ["Ga", 0.5032, 0.7496, 0.3545], ["In", 0.7525, 0.5058, 0.3568], ["As", 0.1151, 0.125, 0.3102], ["As", 0.385, 0.375, 0.3102], ["As", 0.1151, 0.625, 0.3102], ["As", 0.385, 0.875, 0.3102], ["As", 0.6151, 0.125, 0.3102], ["As", 0.885, 0.375, 0.3102], ["As", 0.6151, 0.625, 0.3102], ["As", 0.885, 0.875, 0.3102], ["Ga", 0.0, 0.0, 0.2659], ["In", 0.25, 0.25, 0.2659], ["Ga", 0.0, 0.5, 0.2659], ["In", 0.25, 0.75, 0.2659], ["Ga", 0.5, 0.0, 0.2659], ["In", 0.75, 0.25, 0.2659], ["Ga", 0.5, 0.5, 0.2659], ["In", 0.75, 0.75, 0.2659], ["As", 0.1151, 0.375, 0.2216], ["As", 0.385, 0.125, 0.2216], ["As", 0.1151, 0.875, 0.2216], ["As", 0.385, 0.625, 0.2216], ["As", 0.6151, 0.375, 0.2216], ["As", 0.885, 0.125, 0.2216], ["As", 0.6151, 0.875, 0.2216], ["As", 0.885, 0.625, 0.2216], ["Ga", 0.0, 0.25, 0.1773], ["In", 0.25, 0.0, 0.1773], ["Ga", 0.0, 0.75, 0.1773], ["In", 0.25, 0.5, 0.1773], ["Ga", 0.5, 0.25, 0.1773], ["In", 0.75, 0.0, 0.1773], ["Ga", 0.5, 0.75, 0.1773], ["In", 0.75, 0.5, 0.1773], ["As", 0.1151, 0.125, 0.1329], ["As", 0.385, 0.375, 0.1329], ["As", 0.1151, 0.625, 0.1329], ["As", 0.385, 0.875, 0.1329], ["As", 0.6151, 0.125, 0.1329], ["As", 0.885, 0.375, 0.1329], ["As", 0.6151, 0.625, 0.1329], ["As", 0.885, 0.875, 0.1329], ["Ga", 0.9947, 0.0051, 0.0896], ["In", 0.2424, 0.2578, 0.0871], ["Ga", 0.0015, 0.5008, 0.0893], ["In", 0.2525, 0.7458, 0.0877], ["Ga", 0.5037, 0.9949, 0.0878], ["In", 0.7482, 0.2489, 0.0876], ["Ga", 0.5004, 0.4991, 0.088], ["In", 0.7429, 0.7537, 0.0865], ["As", 0.1123, 0.3899, 0.0403], ["As", 0.3793, 0.1189, 0.0483], ["As", 0.0999, 0.8698, 0.0481], ["As", 0.3922, 0.6243, 0.0411], ["As", 0.6039, 0.3672, 0.0431], ["As", 0.8881, 0.1291, 0.0424], ["As", 0.6136, 0.8719, 0.036], ["As", 0.8704, 0.609, 0.0451], ["Ga", 0.9767, 0.2772, 0.9977], ["In", 0.2568, 0.9751, 0.0097], ["Ga", 0.9974, 0.7284, 0.0079], ["In", 0.2429, 0.5266, 0.9944], ["Ga", 0.5027, 0.2207, 0.0018], ["In", 0.7454, 0.0182, 0.9966], ["Ga", 0.4734, 0.7613, 0.9906], ["In", 0.7586, 0.4633, 0.9991], ["O", 0.0592, 0.6217, 0.8142], ["O", 0.784, 0.7468, 0.7089], ["Ta", 0.305, 0.1676, 0.847], ["Sc", 0.7776, 0.3554, 0.9086], ["O", 0.3984, 0.8856, 0.7799], ["O", 0.5908, 0.3231, 0.8258], ["O", 0.7252, 0.2991, 0.7492], ["O", 0.971, 0.9172, 0.6636], ["Sc", 0.8371, 0.3927, 0.5234], ["O", 0.9776, 0.3805, 0.5718], ["O", 0.5648, 0.0005, 0.537], ["O", 0.7424, 0.3107, 0.6612], ["O", 0.2537, 0.0054, 0.718], ["O", 0.1924, 0.0334, 0.6413], ["Sc", 0.9976, 0.5034, 0.7719], ["O", 0.3941, 0.6001, 0.6953], ["Sc", 0.7133, 0.656, 0.663], ["Sc", 0.8473, 0.3899, 0.6196], ["O", 0.8072, 0.9855, 0.9375], ["Sc", 0.5425, 0.1291, 0.9256], ["O", 0.6221, 0.1328, 0.9808], ["O", 0.0575, 0.6305, 0.7358], ["Sc", 0.856, 0.8434, 0.9084], ["Sc", 0.1387, 0.519, 0.8481], ["Sc", 0.5132, 0.5232, 0.729], ["O", 0.3448, 0.6611, 0.6036], ["Ta", 0.3808, 0.6405, 0.8985], ["O", 0.7263, 0.5144, 0.5408], ["Sc", 0.3791, 0.6008, 0.5396], ["O", 0.2965, 0.2392, 0.4965], ["O", 0.1159, 0.0073, 0.5631], ["O", 0.6507, 0.6299, 0.4572], ["O", 0.8077, 0.0242, 0.74], ["O", 0.2798, 0.1157, 0.7938], ["Sc", 0.144, 0.1385, 0.9243], ["Sc", 0.1424, 0.0299, 0.7636], ["O", 0.1551, 0.8762, 0.8105], ["Sc", 0.5824, 0.2434, 0.6603], ["O", 0.098, 0.6233, 0.5849], ["O", 0.0205, 0.0758, 0.809], ["Sc", 0.4143, 0.0332, 0.7487], ["O", 0.8298, 0.5286, 0.7742], ["Sc", 0.8195, 0.0938, 0.8889], ["O", 0.2087, 0.0023, 0.9511], ["O", 0.484, 0.9655, 0.9264], ["O", 0.4236, 0.9167, 0.4647], ["O", 0.0104, 0.0939, 0.8912], ["O", 0.6707, 0.3153, 0.4997], ["O", 0.3511, 0.8498, 0.9805], ["Ta", 0.0844, 0.3193, 0.7018], ["O", 0.496, 0.2368, 0.5505], ["Sc", 0.0726, 0.2572, 0.6085], ["O", 0.2524, 0.4827, 0.5339], ["O", 0.7113, 0.7582, 0.8952], ["O", 0.3245, 0.7454, 0.5104], ["Sc", 0.0564, 0.7591, 0.7762], ["O", 0.7621, 0.1274, 0.8079], ["O", 0.5006, 0.5504, 0.8749], ["O", 0.7328, 0.7915, 0.5063], ["O", 0.2046, 0.2434, 0.5687], ["Sc", 0.2195, 0.5987, 0.7156], ["Ta", 0.6957, 0.1422, 0.7508], ["O", 0.4355, 0.9194, 0.6103], ["O", 0.4343, 0.1425, 0.641], ["Sc", 0.4392, 0.51, 0.6392], ["Sc", 0.9936, 0.9745, 0.606], ["Ta", 0.0896, 0.7051, 0.9249], ["O", 0.6999, 0.4935, 0.9421], ["O", 0.867, 0.3592, 0.4638], ["Sc", 0.0853, 0.4979, 0.5461], ["Sc", 0.2917, 0.1415, 0.675], ["O", 0.1801, 0.2417, 0.8738], ["O", 0.5077, 0.3939, 0.6743], ["O", 0.0858, 0.2272, 0.9658], ["Sc", 0.7858, 0.1302, 0.5862], ["O", 0.6323, 0.8262, 0.6436], ["Sc", 0.4111, 0.7743, 0.7292], ["Sc", 0.6101, 0.1528, 0.5103], ["O", 0.8754, 0.9488, 0.8581], ["O", 0.4156, 0.7995, 0.8691], ["O", 0.2762, 0.7025, 0.7632], ["Sc", 0.7995, 0.9435, 0.5211], ["Sc", 0.2003, 0.1109, 0.5261], ["Sc", 0.3059, 0.3082, 0.7621], ["O", 0.6826, 0.2124, 0.8984], ["O", 0.7469, 0.4768, 0.8653], ["O", 0.4988, 0.7088, 0.9367], ["O", 0.4686, 0.9267, 0.7045], ["O", 0.2401, 0.7544, 0.9136], ["O", 0.188, 0.2712, 0.6583], ["Sc", 0.4737, 0.4423, 0.8217], ["O", 0.4078, 0.4388, 0.7651], ["Sc", 0.8867, 0.8809, 0.7148], ["Sc", 0.5101, 0.7593, 0.6094], ["O", 0.5018, 0.5201, 0.5035], ["Sc", 0.5616, 0.9742, 0.658], ["O", 0.0595, 0.3892, 0.8178], ["O", 0.5507, 0.6971, 0.7449], ["Sc", 0.7951, 0.4173, 0.7047], ["Sc", 0.7168, 0.6559, 0.7557], ["Sc", 0.7246, 0.422, 0.8078], ["Sc", 0.6585, 0.5907, 0.8979], ["Sc", 0.8675, 0.9879, 0.7997], ["O", 0.6802, 0.5448, 0.7107], ["Sc", 0.3332, 0.3318, 0.5448], ["O", 0.2263, 0.7522, 0.6808], ["O", 0.6467, 0.0096, 0.8702], ["O", 0.9817, 0.5097, 0.5007], ["O", 0.0579, 0.9022, 0.7352], ["O", 0.7491, 0.3115, 0.5755], ["Sc", 0.5713, 0.8687, 0.8894], ["Sc", 0.1427, 0.9034, 0.6805], ["Sc", 0.4799, 0.0871, 0.5835], ["O", 0.3116, 0.5456, 0.9358], ["Sc", 0.0699, 0.9608, 0.8577], ["O", 0.447, 0.4503, 0.5791], ["Sc", 0.4437, 0.8861, 0.5234], ["O", 0.9537, 0.3849, 0.7286], ["Ta", 0.1944, 0.6736, 0.6253], ["O", 0.4501, 0.1478, 0.8676], ["O", 0.1831, 0.5442, 0.6576], ["O", 0.6115, 0.1109, 0.4535], ["Sc", 0.3066, 0.7875, 0.8145], ["O", 0.1851, 0.4158, 0.7321], ["O", 0.3385, 0.3175, 0.8241], ["O", 0.1405, 0.8298, 0.6164], ["O", 0.8972, 0.9258, 0.4717], ["O", 0.1211, 0.6564, 0.981], ["O", 0.5207, 0.7319, 0.5498], ["O", 0.3377, 0.0164, 0.5467], ["O", 0.2401, 0.0257, 0.8734], ["O", 0.9473, 0.7591, 0.955], ["O", 0.8927, 0.8279, 0.778], ["O", 0.4348, 0.2297, 0.9528], ["O", 0.5696, 0.611, 0.632], ["Sc", 0.3243, 0.9111, 0.921], ["O", 0.5588, 0.1059, 0.7789], ["O", 0.2923, 0.6072, 0.8496], ["O", 0.8216, 0.5284, 0.6512], ["Sc", 0.5963, 0.3934, 0.5475], ["O", 0.9843, 0.3367, 0.6542], ["O", 0.7687, 0.1122, 0.5264], ["Sc", 0.0221, 0.2346, 0.8442], ["O", 0.3748, 0.1988, 0.7251], ["O", 0.8829, 0.2653, 0.8728], ["Sc", 0.2494, 0.9476, 0.595], ["O", 0.1049, 0.1874, 0.7311], ["O", 0.1174, 0.094, 0.471], ["O", 0.6349, 0.1022, 0.6158], ["O", 0.0276, 0.8167, 0.8887], ["Sc", 0.6078, 0.1551, 0.8383], ["O", 0.8483, 0.9579, 0.5775], ["O", 0.0674, 0.5694, 0.9002], ["O", 0.6209, 0.116, 0.7001], ["O", 0.8598, 0.3431, 0.9682], ["O", 0.9486, 0.143, 0.6074], ["Sc", 0.6469, 0.6483, 0.517], ["O", 0.6044, 0.5262, 0.7908]]}, "definitions": "The barrier for holes is the channel's valence edge less the insulator's, and that for electrons is the insulator's conduction edge less the channel's. By our own rule, the glass's valence edge passes over one filled level for every 20 anions, which in oxides usually puts it 0.2 to 0.7 eV under the highest, and with nitrogen can put it further. Its conduction edge passes over up to as many empty levels that are spread over fewer than ten atoms.", "run_times": ["r²SCAN and HSE06 on the channel's crystal in our DFT code (8 atoms): 279 s on 16 vCPUs (AMD EPYC).", "melt, quench and vibrations of the glass with PET-MAD, 6 runs (104 atoms): 927 to 2,133 s each on 4 vCPUs (AMD EPYC, Intel Xeon).", "r²SCAN relaxation of the glass in our DFT code, 6 runs (104 atoms): 109 to 692 s each on 16 vCPUs (AMD EPYC, Intel Xeon).", "levels of the glass in our DFT code, once with HSE06 and twice with dielectric-dependent PBE0, 6 runs (104 atoms): 247 to 506 s each on 16 vCPUs (AMD EPYC, Intel Xeon).", "melt and quench of the insulator on the channel with PET-MAD, 10 runs (246 atoms): 811 to 1,333 s each on 16 vCPUs (AMD EPYC, Intel Xeon).", "r²SCAN relaxation of the stack in our DFT code, 10 runs (246 atoms): 301 to 502 s each on 16 vCPUs (AMD EPYC)."]}